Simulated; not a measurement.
{"formula": "W2MnFe3", "space_group": "R-3m", "property": "magnetic ground state among collinear orders", "method": {"name": "r²SCAN", "program": "our DFT code", "known_error": "On metals of V to Ni other than oxides and halides in our tests, it told rightly whether a magnet has a net moment or is an antiferromagnet in 82 of 96, made strong magnets' net moments 14% too large on average, and gave moments to 13 of 22 that have no magnetic order. Its competing phases and elements may have used any of our builds. Put on one zero, their energies agreed within 0.13 meV per atom in nine of ten, but about one magnetic run in fifty ended in another state."}, "notes": ["The moments are spins alone, and a site's is that within a sphere whose radius is about 0.4 of its atom's shortest bond.", "The values with spin–orbit coupling rest on a further run, with no atom moved and the spins started along c. All the others leave it out.", "r²SCAN puts the magnetic metals Cr, Fe and Co too low in energy beside many of their compounds, so one that has been made can seem unstable, most of all where that element is among its competing phases.", "Plain r²SCAN's moments in the antiferromagnetic metals that we tested were about right where the measured ones are large, but 1 to 2 μB too high where those are about 2 μB or less. Plain r²SCAN also gives moments, small or large, to many metals that have no magnetic order."], "caution": "Some of these results are doubtful; see the notes after them.", "structure": {"cell": {"a": 4.733, "c": 11.915}, "sites": [["W", "6c", 0, 0, 0.3745], ["Mn", "3a", 0, 0, 0], ["Fe", "9d", 0.5, 0, 0.5]], "relaxed_in": "r²SCAN", "starting_structure": "a calculated one from the Alexandria database"}, "values": {"magnetic_order": "antiferromagnetic", "kind_of_order_is_decided_in_this_method": true, "net_moment_μB_per_formula_unit": 0.0, "site_moments_μB": {"W": [0.04, -0.04], "Mn": [2.73, -2.73], "Fe": [2.39, -2.39]}, "with_spin_orbit": {"sizes_of_spin_moments_μB": {"Mn": 2.71, "Fe": 2.39}}, "without_it_on_the_same_k_points": {"sizes_of_spin_moments_μB": {"Mn": 2.72, "Fe": 2.4}}, "list_of_orders": [{"order": "parallel spins", "energy_meV_per_magnetic_atom": 0}, {"order": "the ground state's order (spins opposed in none of the Fe–Fe pairs at 2.38 Å and half of the Fe–Mn pairs at 2.39 Å)", "energy_meV_per_magnetic_atom": 1.2}, {"order": "spins opposed in 1/3 of the Fe–Fe pairs at 2.38 Å and 1/6 of the Fe–Mn pairs at 2.39 Å", "energy_meV_per_magnetic_atom": 24}, {"order": "Fe opposed to Mn (spins opposed in none of the Fe–Fe pairs at 2.38 Å and all of the Fe–Mn pairs at 2.39 Å) (1.8 μB on Fe)", "energy_meV_per_magnetic_atom": 33}]}, "ground_state": {"method": "r²SCAN", "program": "our DFT code", "energy_above_hull_meV_per_atom": 145}, "repeats": [{"of": "relaxation and ground state", "report": ["VASP relaxed W₂MnFe₃ again in r²SCAN, from our DFT code's structure but with its own starting spins, with VASP's own PAW files and energies of the elements. Our DFT code's values are in brackets.", "It has space group R-3m, with a = 4.727 Å (4.733 Å), c = 11.895 Å (11.915 Å), and no atom shifted by more than 0.001 Å within the cell.", "Formation energy: 0.143 eV per atom (0.145).", "Volume: 12.79 Å³ per atom (12.84).", "Gap: 0.00 eV (0.00).", "Net moment: 0.00 μB per formula unit (0.00).", "Largest site moment: 2.71 μB (2.73).", "Magnetism: antiferromagnetic, with no net moment. Spins are parallel out to 2.36 Å, and opposed in half of the Fe–Mn pairs at 2.41 Å. The spins form (001) layers 2.0 Å apart, two up and two down. The moments within atomic spheres, whose radii are about 0.4 of each atom's shortest bond and so grow with it, are W ±0.05 and ±0.02; Mn ±2.71; Fe ±2.37 μB.", "This is the lowest state found from 16 collinear starts. On the structure relaxed from parallel spins, rougher runs with fewer k-points give the states these energies in meV per Mn or Fe atom, by the share of pairs that are opposed: parallel, 0; this order (none of Fe–Fe at 2.37 Å and half of Fe–Mn at 2.39 Å), +1.6; 1/3 of Fe–Fe at 2.37 Å and 1/6 of Fe–Mn at 2.39 Å, +24; Fe opposed to Mn (none of Fe–Fe at 2.37 Å and all of Fe–Mn at 2.39 Å) (1.8 μB on Fe), +32. With each relaxed and with the full k-points, this state lies 11.0 meV per Mn or Fe atom below parallel spins. The list leaves out further states, from +96 up.", "This order shifts atoms by up to 0.06 Å, which is averaged out in the structure above."], "run_times": {"this_calculation": ["VASP, r²SCAN single point, 10 runs (light settings): from 3.5 min (6 atoms, 4×4×4 k-mesh, spin-polarised) to 20 min (12 atoms, 196 k-points, spin-polarised) on 4 vCPUs, summing to 63 min.", "VASP, r²SCAN single point, 13 runs (spin-polarised): from 5.5 min (6 atoms, 432 k-points, light settings) to 58 min (12 atoms, 338 k-points) on 16 vCPUs, summing to 4.9 h.", "The learned potential PET-OMat, finite-difference Hessian to precondition DFT's relaxation, 8 runs: from 8 s to 12 s (both of those: 12 atoms) on 4 vCPUs, summing to 80 s.", "VASP, r²SCAN relaxation, 8 runs (spin-polarised): from 7.9 min (6 atoms, 320 k-points, 3 steps) to 2.8 h (12 atoms, 338 k-points, 9 steps) on 16 vCPUs, summing to 7.3 h.", "VASP, r²SCAN single point with band energies (12 atoms, 338 k-points, bands at 98 k-points, spin-polarised): 40 min on 16 vCPUs (AMD EPYC).", "Together these used 209 vCPU-hours."]}}], "notes_on_the_results": {"notes": ["By their coarse meshes of k-points, the list's energies can be several meV off.", "Another structure of this formula, one from OQMD in space group P6_3/mmc, lies 8 meV per atom below the crystal.", "Spins are parallel out to 2.37 Å, and opposed in half of the Fe–Mn pairs at 2.41 Å. The spins form (001) layers 2.0 Å apart, two up and two down.", "This is the lowest state found from 16 collinear starts. The list's distances and energies, per Mn or Fe atom, are from rougher runs with fewer k-points, on the structure relaxed from parallel spins. With the two compared states relaxed and with the full k-points, this state lies 12.1 meV per Mn or Fe atom below parallel spins. The list leaves out further states, from +82 up.", "In its magnetic order, a distortion shifts atoms by up to 0.06 Å, which is averaged out in the structure that is given."]}}